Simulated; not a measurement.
{"formula": "Ta4C3N", "space_group": "Pm-3m", "property": "phonon spectrum", "method": {"name": "harmonic phonons by finite displacements in r²SCAN", "program": "Our DFT code for the forces and phonopy 4.13 for the interpolation, with our own scripts for the force constants and sums", "known_error": "In our tests of r²SCAN, 11 of 136 crystals with a measured structure had an imaginary mode, and in 7 crystals whose lowest mode was at 20i to 73i cm⁻¹, VASP's lay within 9 cm⁻¹ of it."}, "notes": ["The force constants are from frozen waves at 5 distinct wavevectors, on a superlattice that is at least 12 Å across.", "The electrons are smeared by 0.15 eV, which weakens any anomaly that comes from the Fermi surface.", "The zone's boundary is listed only where a wave doubles the cell.", "In a metal an imaginary mode can depend on the functional: in our test on a compound without moments, one of about 70i cm⁻¹ in r²SCAN was a real 75 in PBEsol.", "The k-points can move a metal's low modes far: in our tests a denser mesh raised one by half in one metal, and made a large imaginary one real in another.", "The dispersion's lines are in the reciprocal axes of the conventional cell, and run from Γ up to the wave that doubles the primitive cell. A point with * is interpolated, which is least sure for the lowest branches, and can make a real mode imaginary. A mode with * that lies below the lowest calculated one may be the interpolation's own error.", "A negative frequency is an imaginary one.", "Wavevectors q are in the reciprocal axes of the conventional cell.", "The values leave out spin–orbit coupling."], "caution": "Some of these results are doubtful; see the notes after them.", "values": {"has_imaginary_modes": true, "most_imaginary_frequency_cm-1": -57, "most_imaginary_at": "q = (1/4, 1/4, 1/4)", "highest_frequency_cm-1": 671, "optical_frequencies_at_gamma_cm-1": [116, 116, 116, 138, 138, 138, 160, 160, 160, 450, 450, 450, 548, 548, 548, 576, 576, 576, 619, 619, 619], "frequencies_at_zone_boundary_cm-1": {"R": [-41, 56, 56, 57, 57, 57, 91, 91, 91, 117, 117, 117, 548, 548, 548, 609, 609, 609, 632, 632, 652, 652, 652, 671], "M": [73, 81, 83, 83, 91, 101, 116, 116, 132, 136, 136, 143, 426, 540, 540, 558, 558, 569, 613, 615, 621, 621, 658, 662], "X": [110, 110, 111, 111, 112, 127, 134, 134, 134, 139, 155, 155, 436, 436, 544, 544, 564, 564, 574, 594, 594, 616, 642, 647]}, "dispersion_cm-1": {"(ζ, 0, 0)": {"ζ = 0": [0, 0, 0, 116, 116, 116, 138, 138, 138, 160, 160, 160, 450, 450, 450, 548, 548, 548, 576, 576, 576, 619, 619, 619], "ζ = 1/8*": [45, 45, 62, 105, 113, 113, 135, 140, 140, 155, 159, 159, 448, 448, 474, 547, 547, 563, 577, 577, 583, 615, 615, 624], "ζ = 1/4*": [80, 80, 83, 104, 104, 110, 129, 142, 142, 146, 160, 160, 443, 443, 521, 545, 545, 577, 577, 598, 599, 607, 607, 635], "ζ = 3/8*": [94, 102, 102, 105, 105, 126, 134, 137, 137, 138, 159, 159, 438, 438, 544, 544, 560, 570, 570, 598, 598, 612, 630, 644], "ζ = 1/2": [110, 110, 111, 111, 112, 127, 134, 134, 134, 139, 155, 155, 436, 436, 544, 544, 564, 564, 574, 594, 594, 616, 642, 647]}, "(ζ, ζ, 0)": {"ζ = 0": [0, 0, 0, 116, 116, 116, 138, 138, 138, 160, 160, 160, 450, 450, 450, 548, 548, 548, 576, 576, 576, 619, 619, 619], "ζ = 1/8*": [51, 64, 90, 98, 101, 111, 134, 138, 141, 154, 154, 158, 447, 470, 473, 547, 558, 567, 578, 584, 586, 612, 619, 622], "ζ = 1/4*": [41, 60, 88, 96, 115, 121, 124, 138, 139, 144, 146, 157, 437, 510, 515, 544, 573, 582, 595, 601, 602, 615, 621, 635], "ζ = 3/8*": [58, 62, 91, 94, 102, 106, 117, 122, 134, 139, 140, 151, 429, 542, 544, 547, 553, 577, 604, 613, 617, 622, 647, 654], "ζ = 1/2": [73, 81, 83, 83, 91, 101, 116, 116, 132, 136, 136, 143, 426, 540, 540, 558, 558, 569, 613, 615, 621, 621, 658, 662]}, "(ζ, ζ, ζ)": {"ζ = 0": [0, 0, 0, 116, 116, 116, 138, 138, 138, 160, 160, 160, 450, 450, 450, 548, 548, 548, 576, 576, 576, 619, 619, 619], "ζ = 1/8*": [66, 66, 93, 95, 95, 111, 134, 138, 138, 153, 154, 154, 468, 468, 472, 558, 558, 571, 585, 587, 587, 616, 616, 621], "ζ = 1/4": [-57, 13, 13, 99, 99, 118, 122, 122, 137, 143, 143, 161, 502, 502, 511, 582, 582, 600, 612, 612, 613, 619, 619, 636], "ζ = 7/24*": [-70, -28, -28, 98, 98, 110, 113, 113, 126, 136, 136, 160, 514, 514, 523, 590, 590, 604, 619, 619, 623, 623, 624, 645], "ζ = 3/8*": [-59, 26, 26, 80, 80, 92, 98, 100, 100, 123, 123, 140, 535, 535, 540, 602, 602, 608, 627, 627, 640, 640, 641, 660], "ζ = 1/2": [-41, 56, 56, 57, 57, 57, 91, 91, 91, 117, 117, 117, 548, 548, 548, 609, 609, 609, 632, 632, 652, 652, 652, 671]}}, "density_of_states": {"bin_width_cm-1": 40, "percent_of_modes": [1, 7, 19, 21, 0, 0, 0, 0, 0, 0, 1, 4, 3, 8, 13, 16, 5], "percent_imaginary": 1.1}, "mean_frequency_cm-1": null, "zero_point_energy_meV_per_atom": null, "vibrational_entropy_J_per_K_mol_atoms": null, "isochoric_heat_capacity_J_per_K_mol_atoms": null}, "structure": {"cell": {"a": 4.445}, "sites": [["Ta", "1a", 0, 0, 0], ["Ta", "3c", 0, 0.5, 0.5], ["C", "3d", 0.5, 0, 0], ["N", "1b", 0.5, 0.5, 0.5]], "relaxed_in": "r²SCAN", "starting_structure": "an ordered model of a disordered alloy, made by putting other elements into a structure from the Materials Project or the Crystallography Open Database and relaxing it with the learned potential PET-OMat"}, "ground_state": {"method": "r²SCAN", "program": "our DFT code", "energy_above_hull_meV_per_atom": 81, "magnetic_order": "none"}, "notes_on_the_results": {"notes": ["The imaginary modes weren't calculated again with more k-points, although too few can make one where the bands are steep.", "There are imaginary modes at 2 of the 5 wavevectors that were calculated. The lowest calculated mode is 57i cm⁻¹ at q = (1/4, 1/4, 1/4). It has 96% of its kinetic energy on Ta, and moves the atoms mostly across the wavevector. So the crystal, as calculated, would distort at 0 K, unless zero-point motion prevents it. Heat can make such a structure stable, which harmonic phonons can't show.", "The sums over the modes don't count as values, since they need every mode to be real. With every imaginary mode, which is 1.1% of all, taken as a real one of the same size, the sums over the zone give a mean frequency of 344 cm⁻¹, a zero-point energy of 63.9 meV per atom, and at 298 K an entropy of 24.7 and a heat capacity of 18.9 J/(K·mol of atoms). The lowest gap in the spectrum runs from 161 to 426 cm⁻¹."]}, "run_times": {"this_property": ["Our DFT code, r²SCAN single point (8 atoms, 1,024 k-points): 10 s on 4 vCPUs (AMD EPYC).", "Our DFT code, r²SCAN single point, 13 runs: from 13 s (8 atoms, 1,024 k-points) to 78 s (32 atoms, 256 k-points) on 16 vCPUs (AMD EPYC), summing to 7.9 min.", "phonopy, phonon spectrum and thermal properties from given force constants (8 atoms): 2 s on 4 vCPUs (AMD EPYC).", "phonopy, phonon density of states from given force constants (8 atoms): 2 s on 4 vCPUs (AMD EPYC).", "phonopy, phonon dispersion from given force constants (8 atoms): 2 s on 4 vCPUs (AMD EPYC).", "Together these used 2.1 vCPU-hours."]}}